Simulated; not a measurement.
{"material": "amorphous Si₄₂La₃₄Al₂₄ oxide", "family": "silicate glasses and oxynitrides", "design": {"base": "Si", "second": "La", "second_percent": 34, "third": "Al", "third_percent": 24, "fourth": null, "fourth_percent": 0, "nitrogen": 0}, "nominal_atomic_percent": {"Al": 8.86, "La": 12.55, "O": 63.1, "Si": 15.5}, "method": "One cell of this glass, which learned potentials quenched from the melt and DFT then relaxed. One cell's values scatter about the glass's. Springs kept the hot anions from pairing. So fast a quench leaves more disorder than a real glass has, and the composition may really crystallise or unmix. VASP then calculated the cells in r²SCAN+rVV10 at one k-point, without spin. A cell counts as relaxed if no force is over 0.15 eV/Å. A learned potential proposes how the ions follow a strain or a field, and directions in which it slides are pinned. That can leave one cell's modulus a fifth too high. The moduli are Voigt's averages, an upper bound. Neighbours are counted within 1.32 times the cation's usual distance to its three nearest anions, and their means are over the cations. The mean bond length averages each kind of bond's median. The formation energy is from the elements' crystals and molecules, whose runs had their own cutoff and k-meshes, with no correction. The electrons' responses are plain r²SCAN's. The spectrum is of independent electrons on a finer mesh, with the empty bands raised by HSE06's shift. Tauc's line is fitted where α is 30,000 to 200,000 per cm, and no gap is given where it ends well below the cells' lowest transitions. The index is at 633 nm, from ε∞ in a finite field, with that spectrum's dispersion.", "check_against_measurements": {"summary": "Against measurements on dense films and bulk glasses of oxides and oxynitrides, this method's mean error, and its root-mean-square error in a change, were: density 1% low and 5% (45 cases); Young's modulus 18% low and 21% (29 cases); index 1% high and 3% (34 cases); dielectric constant κ 3% low and 37% (76 cases); Tauc gap 13% low and 23% (31 cases, and 1 with no value). Over amorphous materials of all sorts, they were 1% high and 2% for 50 bond lengths, and 1% high and 13% for 53 coordination numbers. No formation energy or thermal conductivity was compared.", "properties": {"density": {"bar": "met", "least_change_taken_as_resolved": "12%"}, "Young's modulus": {"bar": "missed, with an error in a change of 21% (23% among films), against a bar of 11% and 64% for predicting no change", "least_change_taken_as_resolved": "26%"}, "refractive index": {"bar": "missed, with an error in a change of 4.1% among films, against a bar of 3.5% and 19% for predicting no change", "least_change_taken_as_resolved": "7%"}, "dielectric constant κ": {"bar": "missed, with an error in a change of 37% (45% among films), against a bar of 15% and 90% for predicting no change", "least_change_taken_as_resolved": "57%"}, "Tauc gap": {"bar": "missed, with an error in a change of 23%, against a bar of 9% and 39% for predicting no change", "least_change_taken_as_resolved": "26%"}, "mean bond length": {"bar": "missed, with an error in a change of 2.7% among films, against a bar of 2% and 22% for predicting no change", "least_change_taken_as_resolved": "4%"}, "mean coordination number": {"bar": "missed, with an error in a change of 13% (15% among films), against a bar of 10% and 69% for predicting no change", "least_change_taken_as_resolved": "17%"}}}, "known_limit": "In the comparison with measurements, five of nine films with much La or Zr had a calculated κ of 1.6 to 1.8 times the measured one, though two of LaLuO₃ had a third too little. So a rise in κ that comes from adding either may not be real.", "atoms_in_the_cell": {"Al": 9, "La": 13, "O": 65, "Si": 16}, "density_g_per_cm3": 4.107, "youngs_modulus_gpa": 81.833, "mean_coordination": 5.184, "mean_bond_length_angstrom": 2.103, "formation_energy_ev_per_atom": -3.314, "bulk_modulus_gpa": 74.203, "shear_modulus_gpa": 31.087, "failures": [], "structure_from_the_learned_potential": {"cubic_cell_side_angstrom": 11.28, "positions_angstrom": {"Al": [[10.01, 8.443, 5.675], [10.775, 10.766, 4.317], [6.174, 1.65, 5.276], [0.179, 7.335, 0.014], [0.22, 6.109, 6.463], [8.968, 9.548, 8.358], [8.377, 0.203, 6.249], [10.479, 2.901, 10.348], [2.161, 8.951, 9.509]], "La": [[3.931, 3.552, 3.919], [7.338, 9.229, 3.562], [8.642, 5.942, 8.584], [2.227, 8.761, 4.532], [7.36, 4.715, 3.011], [5.54, 9.603, 8.651], [0.942, 4.691, 1.703], [7.426, 8.147, 0.065], [3.808, 9.49, 0.876], [2.901, 1.208, 9.898], [11.175, 10.881, 0.739], [6.23, 1.486, 1.171], [1.388, 4.68, 9.149]], "O": [[0.768, 0.45, 7.909], [3.062, 2.982, 8.218], [4.432, 1.482, 2.886], [3.289, 7.624, 2.589], [4.251, 9.356, 6.616], [7.764, 1.635, 9.393], [5.635, 10.583, 2.277], [10.234, 0.677, 3.156], [9.248, 9.057, 1.73], [5.737, 3.127, 8.208], [1.93, 0.06, 0.528], [1.829, 5.41, 6.722], [3.171, 4.087, 1.672], [7.725, 10.256, 7.357], [7.553, 5.289, 6.657], [5.664, 11.266, 4.729], [8.033, 0.997, 4.617], [0.451, 2.569, 6.141], [4.983, 5.674, 3.465], [9.846, 2.977, 4.236], [9.681, 7.87, 3.958], [7.342, 6.841, 4.34], [9.794, 0.992, 6.827], [3.323, 7.726, 10.171], [9.32, 10.099, 5.102], [5.076, 8.312, 4.306], [9.467, 10.684, 9.612], [5.358, 0.654, 8.903], [0.777, 8.855, 10.646], [9.835, 1.448, 11.019], [7.05, 1.394, 6.843], [6.231, 3.128, 4.31], [4.358, 2.526, 11.118], [1.213, 3.631, 3.861], [0.354, 7.687, 5.705], [7.671, 5.787, 0.676], [10.765, 4.993, 5.385], [8.808, 7.496, 6.499], [1.653, 9.214, 7.852], [3.674, 6.98, 5.881], [3.644, 5.965, 8.432], [0.736, 10.516, 5.588], [0.135, 7.403, 1.811], [0.18, 9.609, 3.117], [5.849, 6.996, 9.628], [4.531, 2.048, 6.057], [9.397, 4.296, 10.423], [10.903, 5.935, 8.105], [8.145, 2.3, 2.335], [6.231, 7.589, 6.605], [4.277, 4.499, 6.384], [9.807, 6.771, 10.985], [3.29, 10.261, 9.748], [10.425, 9.445, 7.345], [3.285, 10.436, 3.45], [9.859, 4.816, 1.727], [1.18, 5.969, 10.993], [5.917, 7.788, 2.001], [5.629, 9.491, 10.923], [7.738, 11.24, 0.225], [5.766, 3.857, 1.452], [0.782, 3.214, 11.013], [4.203, 5.221, 10.834], [8.231, 8.212, 9.161], [10.923, 2.729, 8.633]], "Si": [[6.479, 1.672, 8.361], [11.247, 3.55, 4.895], [4.362, 6.5, 9.84], [4.799, 7.188, 3.015], [8.618, 0.575, 10.335], [11.085, 1.725, 7.371], [9.195, 5.378, 0.386], [7.493, 6.692, 5.924], [4.666, 11.265, 3.449], [0.587, 10.226, 7.225], [3.373, 5.737, 6.861], [4.383, 3.969, 0.606], [4.372, 3.089, 7.279], [10.414, 8.361, 2.64], [9.037, 1.756, 3.545], [4.885, 8.106, 5.911]]}}, "structure_relaxed_by_dft": {"cubic_cell_side_angstrom": 11.267, "positions_angstrom": {"Al": [[9.996, 8.433, 5.676], [10.767, 10.763, 4.318], [6.184, 1.651, 5.26], [0.174, 7.327, 0.026], [0.221, 6.117, 6.471], [8.954, 9.541, 8.344], [8.364, 0.202, 6.234], [10.46, 2.906, 10.317], [2.152, 8.925, 9.506]], "La": [[3.933, 3.545, 3.897], [7.341, 9.206, 3.573], [8.626, 5.957, 8.593], [2.24, 8.773, 4.545], [7.358, 4.709, 3.006], [5.542, 9.576, 8.636], [0.932, 4.644, 1.683], [7.428, 8.16, 0.094], [3.803, 9.467, 0.876], [2.895, 1.186, 9.863], [11.156, 10.881, 0.762], [6.244, 1.477, 1.147], [1.384, 4.689, 9.137]], "O": [[0.765, 0.453, 7.915], [3.05, 2.979, 8.198], [4.453, 1.485, 2.882], [3.274, 7.628, 2.588], [4.218, 9.342, 6.604], [7.743, 1.639, 9.398], [5.658, 10.573, 2.268], [10.235, 0.684, 3.155], [9.228, 9.046, 1.747], [5.726, 3.126, 8.198], [1.924, 0.061, 0.531], [1.822, 5.409, 6.719], [3.166, 4.07, 1.661], [7.708, 10.249, 7.345], [7.528, 5.285, 6.684], [5.677, 11.245, 4.727], [8.025, 1.006, 4.607], [0.463, 2.555, 6.122], [4.967, 5.665, 3.447], [9.838, 2.989, 4.228], [9.663, 7.846, 3.97], [7.327, 6.82, 4.345], [9.785, 0.986, 6.807], [3.314, 7.7, 10.157], [9.307, 10.089, 5.093], [5.07, 8.303, 4.296], [9.47, 10.694, 9.57], [5.345, 0.646, 8.876], [0.781, 8.846, 10.656], [9.831, 1.457, 11.008], [7.053, 1.401, 6.833], [6.239, 3.131, 4.301], [4.352, 2.497, 11.1], [1.22, 3.671, 3.871], [0.359, 7.688, 5.7], [7.649, 5.788, 0.682], [10.733, 4.99, 5.424], [8.79, 7.492, 6.506], [1.641, 9.189, 7.853], [3.673, 6.963, 5.856], [3.663, 5.956, 8.407], [0.732, 10.51, 5.591], [0.123, 7.377, 1.82], [0.177, 9.591, 3.128], [5.851, 6.997, 9.632], [4.535, 2.028, 6.045], [9.371, 4.293, 10.409], [10.901, 5.96, 8.121], [8.15, 2.293, 2.312], [6.221, 7.595, 6.599], [4.272, 4.486, 6.362], [9.785, 6.77, 10.984], [3.284, 10.231, 9.738], [10.406, 9.432, 7.333], [3.297, 10.425, 3.432], [9.837, 4.802, 1.729], [1.176, 5.964, 10.984], [5.905, 7.789, 1.995], [5.627, 9.502, 10.911], [7.757, 11.204, 0.222], [5.764, 3.844, 1.44], [0.786, 3.203, 10.969], [4.2, 5.189, 10.8], [8.209, 8.224, 9.166], [10.893, 2.742, 8.605]], "Si": [[6.468, 1.67, 8.347], [11.233, 3.562, 4.903], [4.364, 6.482, 9.824], [4.786, 7.183, 3.006], [8.621, 0.577, 10.317], [11.071, 1.726, 7.354], [9.172, 5.375, 0.39], [7.479, 6.68, 5.933], [4.684, 11.249, 3.438], [0.585, 10.213, 7.225], [3.37, 5.726, 6.842], [4.381, 3.947, 0.593], [4.366, 3.08, 7.26], [10.402, 8.343, 2.654], [9.033, 1.761, 3.537], [4.873, 8.098, 5.9]]}}, "run_times": ["melt and quench on the learned potential PET-MAD-S 1.6 (with VASP's single points, to correct its pressure), 6 runs (103 atoms): 8,447 to 18,039 s each on 4 vCPUs (AMD EPYC).", "r²SCAN+rVV10 relaxation in VASP, 6 runs (103 atoms): 518 to 877 s each on 16 vCPUs (AMD EPYC).", "r²SCAN response to a field in VASP, 4 runs (103 atoms): 1,556 to 2,896 s each on 16 vCPUs (AMD EPYC).", "r²SCAN+rVV10 force constants in VASP, 4 runs (103 atoms): 621 to 1,210 s each on 16 vCPUs (AMD EPYC).", "r²SCAN+rVV10 elastic constants in VASP, 6 runs (103 atoms): 1,532 to 3,199 s each on 16 vCPUs (AMD EPYC).", "HSE06 levels in VASP, 4 runs (103 atoms): 279 to 335 s each on 16 vCPUs (AMD EPYC).", "r²SCAN optical spectrum in VASP, 4 runs (103 atoms): 569 to 1,021 s each on 16 vCPUs (AMD EPYC, Intel Xeon)."]}